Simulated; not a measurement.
{"formula": "CaMg4Cu", "space_group": "Pmma", "property": "plasma frequency and Fermi velocity", "method": {"name": "r²SCAN", "program": "The DFT code and BoltzTraP2 26.3.1", "known_error": "In our tests on 28 metals, its plasma frequencies missed the measured ones by 13% in the median and were mostly too high, most of all in the magnets Fe and FeSn, at 1.7 and 2.6 times the measured."}, "notes": ["BoltzTraP2 interpolated the bands from 2232 irreducible k-points. The sums over the Fermi surface are at 300 K, without spin–orbit coupling. The plasma frequency is Drude's, unscreened. All electrons are taken to have one mean free path λ, which isn't calculated. Correlations that make electrons heavier are left out."], "values": {"plasma_frequency_eV": 4.83, "rms_fermi_velocity_1e5_m_per_s": 7.01, "resistivity_times_mean_free_path_1e-16_ohm_m2": 15.8, "lowest_plasma_frequency_eV": 3.66, "highest_plasma_frequency_eV": 5.49, "resistivity_times_mean_free_path_along_best_axis_1e-16_ohm_m2": 12.6, "resistivity_times_mean_free_path_along_worst_axis_1e-16_ohm_m2": 24.5}, "structure": {"cell": {"a": 8.701, "b": 4.213, "c": 7.571}, "sites": [["Ca", "2e", 0.25, 0, 0.4045], ["Mg", "2a", 0, 0, 0], ["Mg", "2f", 0.25, 0.5, 0.0459], ["Mg", "4j", 0.0656, 0.5, 0.6998], ["Cu", "2e", 0.25, 0, 0.8038]], "relaxed_in": "r²SCAN", "starting_structure": "a calculated one from the Alexandria database"}, "ground_state": {"method": "r²SCAN", "program": "dft", "energy_above_hull_meV_per_atom": 25, "magnetic_order": "none"}, "notes_on_the_results": {"notes": ["The plasma frequency is 5.49 eV along b, 5.15 along a and 3.66 along c, with a root mean square of 4.83. On their own k-mesh, these sums have 0.42 states per eV and atom at the Fermi level.", "The resistivity times λ is 12.6 × 10⁻¹⁶ Ω m² along b, 14.4 along a and 24.5 along c, with a harmonic mean of 15.8."]}, "run_times": {"this_property": ["r²SCAN single point with band energies, 10 runs (12 atoms, 168 k-points): from 14 s (bands at 60 k-points) to 40 s (bands at 1,116 k-points) on 16 vCPUs (AMD EPYC), summing to 3.6 min.", "BoltzTraP2, band interpolation and Boltzmann transport, 5 runs (12 atoms, 7 bands): from 7 s (60 irreducible k-points) to 46 s (2,232 irreducible k-points) on 4 vCPUs (AMD EPYC), summing to 88 s.", "Together these used 64 vCPU-minutes."]}}